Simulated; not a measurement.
{"formula": "Cu3SbSe4", "space_group": "I-42m", "property": "dilute substitutional solute", "of": {"solute": "Si"}, "method": {"name": "r²SCAN supercell, relaxed in a fixed cell and corrected for its strain", "program": "dft", "known_error": "In pure non-magnetic metals, plain r²SCAN missed 22 measured heats of solution by 0.13 eV on average and up to 0.5, 32 changes of volume by 0.6 Å³ and up to 3.8, with transition metals' the worst, and 18 bindings with a vacancy by 0.07 eV and up to 0.2, and all three heats at saturation were 0.3 to 0.7 eV too high; no compound was checked."}, "notes": ["One atom of Si took the place of one of Sb or Cu or Se in a supercell of 48 atoms that repeats every 10.6 Å, and the atoms were relaxed in the fixed cell. Each of four unlike sites was calculated.", "An element's sites are numbered in the order in which the structure lists them.", "The values leave out spin–orbit coupling.", "The remaining notes are on the crystal's structure and ground state.", "r²SCAN puts Cu's and Ag's filled d levels too high, so such a compound's gap is typically 0.6 to 1.1 eV too narrow, and can close."], "caution": "The crystal's structure or ground state is in some doubt; see the notes after the results.", "structure": {"cell": {"a": 5.665, "c": 11.284}, "sites": [["Cu", "2a", 0, 0, 0], ["Cu", "4d", 0, 0.5, 0.25], ["Sb", "2b", 0, 0, 0.5], ["Se", "8i", 0.2343, 0.2343, 0.1336]], "relaxed_in": "r²SCAN", "starting_structure": "a measured one from the Crystallography Open Database"}, "values": {"replaces": "Sb", "heat_of_solution_from_its_element_eV": -1.51, "chemical_potential_of_the_replaced_atom_for_that_heat_from_its_element_eV": -0.5, "heat_of_solution_at_saturation_eV": 0.01, "change_of_volume_Å3_per_solute_atom": -18.8}, "ground_state": {"method": "r²SCAN", "program": "dft", "energy_above_hull_meV_per_atom": 0, "magnetic_order": "none"}, "notes_on_the_results": {"notes": ["Its heat of solution on Sb is −1.51 eV, counted from Si (space group Fd-3m), so dissolving it gives off heat. That is for the growth of the host that favours the solute most, with a chemical potential, counted from the element at 0 K, of −0.50 eV for Sb, in equilibrium with solid CuSe from our own calculations and solid Sb₂Se₃ from the Materials Project. The heat would be 0.34 eV on Cu2, 0.37 eV on Cu1 and 1.33 eV on Se, in the growth that favours each. So those differences needn't be site preferences. The Si prefers the site of Sb to that of Cu2 by 1.85 eV where the host is grown poorest in Sb or Cu, and the site of Sb to that of Cu2 by 1.75 eV where it is poorest in Se. At saturation the heat on Sb is 0.01 eV, with chemical potentials, counted from the elements at 0 K, of −1.15 eV for Si and −0.14 eV for Sb, in equilibrium with solid Cu₃SiSe₄ from OQMD. That heat depends on how stable solid Cu₃SiSe₄ really is, for which only a predicted structure was used. With little or no cost even then, it may dissolve far beyond the dilute limit, or form a compound that isn't listed.", "With the Si on Sb, relaxing moves the nearest atoms: 4 Se by 0.27 Å inwards. The Si stays on the site, and as nearest neighbours has 4 Se at 2.33 Å. By the cell's stress and the host's bulk modulus, each atom of Si would shrink the crystal by 18.8 Å³, or 83% of a mean atom's volume. For the fixed cell's strain, 0.04 eV has been taken off its energy there. For a large misfit, larger cells changed the heats by up to 0.2 eV in our three tests, and may change them by more. This state has no moments, and no run started with one on the solute.", "On Cu2 the Si would change the volume by +13.7 Å³, and has 4 Se at 2.28 to 2.31 Å. On Cu1 it would change the volume by +12.5 Å³, and has 4 Se at 2.25 to 2.31 Å. On Se it would change the volume by −4.5 Å³, and has 3 Cu at 2.30 Å and 1 Sb at 2.65 Å.", "No site between the atoms was calculated. Each cell was relaxed again after the Si had been pushed 0.3 Å off its place, so that no symmetry could hold it. That gained no more than 0.02 eV. A lower form may still have been missed. Zero-point motion and the entropy of vibrations are left out.", "The remaining notes are on the crystal's structure and ground state.", "Learned potentials relaxed some other structures of this formula and put them higher, and DFT didn't calculate them, so one may still be lower."]}, "run_times": {"this_property": ["Choice of a supercell: 3 s on 16 vCPUs (AMD EPYC).", "r²SCAN single point (8 atoms, 900 k-points): 46 s on 16 vCPUs (AMD EPYC).", "r²SCAN single point, 10 runs: from 46 s (8 atoms, 900 k-points) to 5.3 min (48 atoms, 150 k-points) on 16 vCPUs (AMD EPYC), summing to 30 min.", "r²SCAN relaxation in a fixed cell, 12 runs (48 atoms, 3×3×3 k-mesh): from 95 s (4 steps) to 3.4 min (9 steps) on 16 vCPUs (AMD EPYC), summing to 27 min.", "Together these used 15 vCPU-hours.", "Its runs, timed or not, include those on the perfect crystal, but not any shared ones behind its elements' energies and its competing phases."]}}